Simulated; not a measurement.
{"formula": "Mg2PdSi2", "space_group": "C2/m", "property": "optical response and colour of a metal", "method": {"name": "r²SCAN", "program": "dft", "known_error": "In our tests on 21 metals, its reflectance near 633 nm missed the measured one by 4 percentage points in the median, but by 19 to 28 in copper, TiN and AuAl₂, and in an earlier test by 38 in VN."}, "notes": ["The spectrum is that of independent particles, without local fields or spin–orbit coupling. The free electrons' damping isn't calculated, but taken as 0.1 eV. The transitions between bands are smeared by 0.1 eV, and their lifetimes, which would smooth peaks and dips, are left out.", "A reflectance is a flat surface's at normal incidence, and the colour is that of its mirror reflection in daylight. They and ε are means over polarisations. The film is free-standing and has that mean ε, and the sunlight is AM1.5G. The sphere is far smaller than the wavelength, and a value for a range is a mean over photon energy. The dip is the lowest clear local minimum from 390 to 750 nm, and its place is only rough.", "The lowest plasmon is taken as the first energy at which ε₁ rises through zero with an ε₂ under 2, or under 5 if that zero is sharp. The strongest peak of energy loss can lie far higher. Over 8 eV ε₁ often grazes zero, so the plasmon can be many eV wide, and another zero could have counted. Its energy hasn't been tested against measurement."], "structure": {"cell": {"a": 9.704, "b": 4.122, "c": 9.578, "beta": 116.66}, "sites": [["Mg", "4i", 0.0025, 0, 0.3216], ["Mg", "4i", 0.1908, 0, 0.1071], ["Pd", "4i", 0.2759, 0, 0.6488], ["Si", "4i", 0.365, 0, 0.4402], ["Si", "4i", 0.4781, 0, 0.1115]], "relaxed_in": "r²SCAN", "starting_structure": "a calculated one from the Open Quantum Materials Database"}, "values": {"unscreened_plasma_energy_of_free_electrons_eV": 4.58, "least_unscreened_plasma_energy_over_polarisations_eV": 3.68, "polarisation_of_plasmon_and_onset": "in the direction in which the crystal conducts best", "lowest_plasmon_eV": 16.06, "interband_onset_eV": null, "reflectance_percent": {"450 nm": 52, "550 nm": 45, "633 nm": 45, "650 nm": 45}, "permittivity_at_633_nm": {"ε1": 6.3, "ε2": 14}, "dip_in_reflectance": {"wavelength_nm": 610, "reflectance_percent": 44}, "interband_ε2": {"0.5 eV": 49, "0.75 eV": 29, "1 eV": 21, "1.25 eV": 17, "1.5 eV": 13, "2 eV": 14, "3 eV": 22, "5 eV": 6.6}, "colour_CIELAB": {"L*": 73, "a*": 1, "b*": -6, "C*": 7}, "sunlight_absorbed_by_an_opaque_piece_percent": 45, "daylight_through_a_10_nm_film_percent": 26, "width_of_hyperbolic_range_eV": 0.0, "absorption_of_a_small_sphere_in_water_um2_per_um3": {"400 to 700 nm": 12, "700 to 1350 nm": 7.3}, "mean_interband_ε2_from_800_to_2500_nm": 24}, "ground_state": {"method": "r²SCAN", "program": "dft", "energy_above_hull_meV_per_atom": 21, "magnetic_order": "none"}, "notes_on_the_results": {"notes": ["The free electrons' plasma energy is 4.58 eV (5.5 along b, 4.4 nearly perpendicular to the bc plane and 3.7 at 4° from c). The plasmon is given for light polarised in the direction in which the crystal conducts best. That polarisation's ε₁ first rises through zero at 2.00 eV, but with an ε₂ of 11 that is too damped to count as a plasmon. The lowest zero that is sharp, or has little loss, is the plasmon at 16.06 eV.", "Up to 8 eV, the mean ε₂ of the transitions between bands has a local peak of 22 at 2.8 eV. For light polarised in the direction in which the crystal conducts best, the ε₂ of the transitions between bands is already over 1 at 0.3 eV, the lowest energy that is looked at, so no onset is given. A clear window, in which it stays under 1 just above the plasmon, is looked for only where the plasmon lies under 5 eV.", "At 633 nm, by axis, ε is −0.64 + 11i along b, 6.8 + 13i at 53° from c and 13 + 19i at 26° from a. Depending on the polarisation, the reflectance runs from 40 to 49%, a contrast of 9 points.", "The absorption of a small sphere of it in water has no strong, clear peak between 0.5 and 5 eV, but rises to 79 μm² per μm³ by 5 eV. The sphere's plasmon needs ε₁ near −3.5 and a small ε₂.", "From 1.13 eV to 1.99 eV, ε₁ is negative for one polarisation and positive for another, and that is the widest of several such stretches. But to count as hyperbolic it has to be larger in size than ε₂ in both, and no such range is 0.05 eV wide. Within that stretch it comes nearest at 1.52 eV, where ε is −8.9 + 16i along b and 13 + 13i at 29° from c."]}, "run_times": {"this_property": ["r²SCAN single point with independent-particle optics (10 atoms, 450 k-points, 109 bands, k·p interpolation between the k-points): 44 s on 16 vCPUs (AMD EPYC)."]}}